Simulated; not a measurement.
{"formula": "CdCr2S4", "space_group": "Fd-3m", "property": "relaxed structure and ground state", "method": {"name": "PBE+U (U = 2.8 eV on Cr)", "program": "dft", "in_general": "The crystal is relaxed with density functional theory in a plane-wave PAW code, using PBE+U, with spin. That is PBE, a GGA functional, with Dudarev's U of 2.4 eV on V, 2.8 eV on Cr, 3.9 eV on Mn, 3.5 eV on Fe, 3.32 eV on Co, 6.2 eV on Ni, 4.38 eV on Mo and 6.2 eV on W. DFT starts from a learned potential's guess (PET-MAD or PET-OMat) where that lies near the starting structure, and from the starting structure too where the guess goes far. A few collinear magnetic orders are tried wherever a moment survives, and the relaxation keeps the starting symmetry unless such an order, or an order of the orbitals, lowers it. All this is at 0 K, for perfectly ordered crystals, without zero-point energy, spin–orbit coupling or long-range dispersion forces. Each U acts on the metal's d orbitals, made orthogonal to its neighbours' orbitals. The values are those that Wang et al. use (2021, Sci. Rep. 11, 15496), but we refitted V's, Cr's and Fe's to measured enthalpies, since theirs act on other orbitals and are too strong on these. With a U the d electrons can settle in several states, so the DFT code searches for the lowest within the cell. Where its orbitals have less symmetry than the crystal, the atoms are free to follow.", "caveats": ["The U was chosen for oxides and halides. In our tests with r²SCAN and its own U on 17 magnetic insulators of Cr to Ni with S, Se or Te, the gaps missed the measured ones by 0.6 eV on average with that U, and by 0.7 without. Those of Cr and Mn stayed too narrow, and those of FePS₃, La₂Co₂O₃Se₂ and NiS₂ became about 1 eV too wide. It also gave gaps of about 1.5 eV to NiS, which is probably a metal (Panda et al., arXiv:1311.7443), and to FeS as it relaxed from NiS's structure, though its real form has 0.04 (quoted by Ricci and Bousquet, arXiv:1511.01327).", "The reference energies of O₂, F₂, Cl₂ and each metal with a U, and most values of U, were fitted to measured formation enthalpies, which may have included this crystal's."]}, "notes": ["The U was chosen for oxides and halides. In our tests with r²SCAN and its own U on 17 magnetic insulators of Cr to Ni with S, Se or Te, the gaps missed the measured ones by 0.6 eV on average with that U, and by 0.7 without. Those of Cr and Mn stayed too narrow, and those of FePS₃, La₂Co₂O₃Se₂ and NiS₂ became about 1 eV too wide. It also gave gaps of about 1.5 eV to NiS, which is probably a metal (Panda et al., arXiv:1311.7443), and to FeS as it relaxed from NiS's structure, though its real form has 0.04 (quoted by Ricci and Bousquet, arXiv:1511.01327)."], "caution": "Some of these results are doubtful; see the notes after them.", "values": {"volume_Å3_per_atom": 20.02, "density_g_per_cm3": 4.08, "formation_energy_eV_per_atom": -0.774, "band_gap_eV": 0.99, "least_direct_gap_eV": 1.32, "magnetic_order": "ferromagnetic", "net_spin_moment_μB_per_formula_unit": 6.0, "largest_atomic_spin_moment_μB": 2.95}, "structure": {"origin_choice": 2, "cell": {"a": 10.388}, "sites": [["Cd", "8a", 0.125, 0.125, 0.125], ["Cr", "16d", 0.5, 0.5, 0.5], ["S", "32e", 0.2654, 0.2654, 0.2654]], "relaxed_in": "PBE+U (U = 2.8 eV on Cr)", "starting_structure": "a measured one from the Crystallography Open Database", "before_relaxation": {"space_group": "Fd-3m", "origin_choice": 2, "cell": {"a": 10.217}, "sites": [["Cd", "8a", 0.125, 0.125, 0.125], ["Cr", "16d", 0.5, 0.5, 0.5], ["S", "32e", 0.2643, 0.2643, 0.2643]]}}, "measured": ["Measured at an unlisted temperature: a = 10.217 Å (Physik (Berlin) 180, 244, 1992; COD 1541138). The relaxed volume is 5.1% larger. In the measured cell, the relaxed fractional coordinates put every atom within 0.02 Å of its measured place."], "notes_on_the_results": {"notes": ["Relaxed CdCr₂S₄: space group Fd-3m, 14 atoms in the primitive cell, 20.02 Å³ per atom, 4.08 g/cm³", "Neighbours: Cd has 4 S at 2.53 Å [CdS₄ tetrahedron]. Cr has 6 S at 2.45 Å [CrS₆ octahedron, angles 82 to 98°]. S has 3 Cr at 2.45 Å and 1 Cd at 2.53 Å. The shortest Cr–Cr distance is 3.67 Å.", "Formation energy: −0.774 eV per atom, from hcp Cd (space group P6_3/mmc), Cr's fitted energy and orthorhombic S₈ (space group Fddd).", "Magnetism: ferromagnetic, with a net moment of 6.00 μB per formula unit (μ₀M = 0.499 T). The moments within atomic spheres, whose radii are about 0.4 of each atom's shortest bond and so grow with it, are Cr 2.95, S −0.14 μB.", "This is the lowest state found from six collinear starts. On the structure relaxed from parallel spins, rougher runs with fewer k-points give the states these energies in meV per Cr, by the share of Cr–Cr pairs that are opposed: parallel, 0; 1/4 at 3.67 Å and half at 6.36 Å, +17.9; 1/3 at 3.67 Å and 2/3 at 6.36 Å, +23; 2/3 at 3.67 Å and 1/3 at 6.36 Å, +51. With each relaxed and with the full k-points, the best other state lies 17.6 meV per Cr higher. The list leaves out further states, from +58 up.", "Occupations of the d shells' natural orbitals, out of 1 for each spin, with U = 2.8 eV on Cr: Cr, majority 0.99 × 2, 0.98, 0.51 × 2 and minority 0.26 × 2, 0.06, 0.05 × 2.", "Band gap (PBE+U): 0.99 eV, indirect, from Γ to a point near k = (0.89, 0, 0). Both edges belong to the majority spin. The least direct gap within one spin is 1.32 eV, at a point near k = (0.69, 0, 0). Here k is in the reciprocal axes of the conventional cell.", "The formation energy rests on energies that were fitted to oxides and halides. In our tests in r²SCAN+U such fitted energies missed the enthalpies of 11 chalcogenides and nitrides of Ti, Cr, Mn, Ce and uranium by 0.05 eV per atom on average, though none was a chalcogenide of Cr or Ce. Several other such compounds missed by 0.25 to 0.8, and crystals like those get no formation energy here."], "on_the_method": {"caveats": ["The formation energy rests on energies that were fitted to oxides and halides. In our tests in r²SCAN+U such fitted energies missed the enthalpies of 11 chalcogenides and nitrides of Ti, Cr, Mn, Ce and uranium by 0.05 eV per atom on average, though none was a chalcogenide of Cr or Ce."]}}, "run_times": {"this_calculation": ["PBE+U single point, 10 runs: from 8 s (14 atoms, 3×3×3 k-mesh, light settings) to 95 s (28 atoms, 16 k-points, spin-polarised, light settings) on 4 vCPUs (Intel Xeon), summing to 6.1 min.", "PBE+U single point (28 atoms, 108 k-points, spin-polarised): 27 s on 16 vCPUs (Intel Xeon).", "PBE+U relaxation (14 atoms, 4×4×4 k-mesh, spin-polarised, 5 steps): 71 s on 4 vCPUs (Intel Xeon).", "PBE+U relaxation (28 atoms, 108 k-points, spin-polarised, 4 steps): 2.8 min on 16 vCPUs (Intel Xeon).", "PBE+U single point with band energies, 3 runs (14 atoms, 6×6×6 k-mesh, spin-polarised): from 17 s (bands at 11 k-points) to 31 s (bands at 20 k-points) on 4 vCPUs (Intel Xeon), summing to 75 s.", "Together these used 85 vCPU-minutes."]}}